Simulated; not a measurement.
{"formula": "Ta12Sn3As", "space_group": "Pmmm", "property": "Mössbauer parameters", "of": {"nucleus": "119Sn"}, "method": {"name": "r²SCAN", "program": "dft", "known_error": "In our tests its isomer shifts missed 27 measured ones by 0.12 mm/s on average, and its splittings were typically a quarter off, and too large for tin(II)."}, "notes": ["The parameters are for atoms at rest. Velocities are for the γ ray of 23.87 keV. The splitting has the sign of eQVzz, for the excited level's tabulated quadrupole moment Q of −132 mb (Stone, IAEA, INDC(NDS)-0833, 2021). A site's number counts its element's sites in the structure's order.", "The isomer shift is against CaSnO₃ or SnO₂, from the density at the nucleus by a straight line that is fitted to the measured shifts of 27 sites. How well it ranks similar crystals hasn't been tested.", "Spin–orbit coupling is left out, which can move the gradients at and beside Ta and Sn. In our tests it moved some heavy elements' by next to nothing, and Bi's in Bi₂Se₃ by over half.", "The remaining notes are on the crystal's structure and ground state.", "r²SCAN puts grey tin, the reference for Sn, about 0.1 eV per atom too far below white tin, the metal (against the real difference in Mehl et al., arXiv:2010.07168). So a metal's formation energy can be about 0.1 eV too high for each Sn atom, as our fit to measured intermetallics also finds, with a wide scatter. That changes its energy above the hull only where elemental Sn is a competing phase."], "structure": {"cell": {"a": 5.256, "b": 5.251, "c": 10.511}, "sites": [["Ta", "2m", 0, 0.2492, 0], ["Ta", "2n", 0, 0.2522, 0.5], ["Ta", "2s", 0.5, 0, 0.1259], ["Ta", "2s", 0.5, 0, 0.3768], ["Ta", "4x", 0.2518, 0.5, 0.2569], ["Sn", "1f", 0.5, 0.5, 0], ["Sn", "2q", 0, 0, 0.2498], ["As", "1h", 0.5, 0.5, 0.5]], "relaxed_in": "r²SCAN", "starting_structure": "a calculated one, made by putting other elements into a structure from the Materials Project or the Crystallography Open Database and relaxing it with the learned potential PET-OMat"}, "values": {"sites": {"Sn1": {"isomer_shift_mm_per_s": 1.26, "quadrupole_splitting_mm_per_s": -0.26, "Vzz_1e21_V_per_m2": 3.08, "asymmetry": 0.42, "Vzz_axis": "along c"}, "Sn2": {"isomer_shift_mm_per_s": 1.25, "quadrupole_splitting_mm_per_s": 0.0, "Vzz_1e21_V_per_m2": 0.022, "asymmetry": 0.6, "Vzz_axis": "along c"}}, "mean_isomer_shift_mm_per_s": 1.25}, "ground_state": {"method": "r²SCAN", "program": "dft", "energy_above_hull_meV_per_atom": 53, "magnetic_order": "none"}, "notes_on_the_results": {"notes": ["By Löwdin's projections, Sn1's valence shell holds 1.22 s and 3.13 p electrons, of which the p orbital along the axis of Vzz holds 1.03 electrons, and the two across it 1.05 each on average; Sn2's valence shell holds 1.21 s and 3.12 p electrons, of which the p orbital along the axis of Vzz holds 1.04 electrons, and the two across it 1.04 each on average. These counts move charge from anions to cations, so they compare only between sites with like neighbours, and to about 0.03 electron. In our tests an imbalance of under 0.2 electron followed the gradient poorly. In a few test crystals an s electron was worth about +3.6 mm/s of shift, and a p electron −0.4."]}, "run_times": {"this_property": ["r²SCAN single point with electric field gradients, 2 runs (16 atoms): 15 s (648 k-points) and 16 s (294 k-points) on 16 vCPUs.", "r²SCAN single point (16 atoms, 294 k-points): 16 s on 16 vCPUs (AMD EPYC).", "Together these used 13 vCPU-minutes."]}}